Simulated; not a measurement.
{"formula": "La2Pt6Si", "space_group": "C2/m", "property": "relaxed structure and formation energy", "method": {"name": "r²SCAN", "program": "our DFT code", "known_error": "On alloys and other crystals with few anions or none in our tests, it missed measured formation enthalpies by 0.05 eV per atom and volumes by 1.5% on average. Its competing phases and elements may have used any of our builds. Put on one zero, their energies agreed within 0.13 meV per atom in nine of ten, but about one magnetic run in fifty ended in another state."}, "notes": ["A learned potential took the relaxation's first steps, and DFT finished it. No distortion of lower symmetry was looked for, except any that an order of spins or orbitals brings, so the crystal may be unstable against one.", "The values with spin–orbit coupling rest on a further run, with no atom moved. All the others leave it out. In our tests on six compounds, our DFT code and VASP differed by 0.01 eV per atom on average in the coupling's effect on the formation energy.", "The hull is built from a list of measured and predicted phases of these elements, in the same method. Most of those were relaxed by a learned potential and then loosely by DFT, which in a few left the potential's cell as it was.", "In our tests the cohesive energies of 22 transition metals missed by 0.4 eV per atom on average, and a compound carries its elements' errors in proportion.", "The states at the Fermi level are averaged over about 0.1 eV.", "A label such as Pt1 counts that element's sites, in the structure's order.", "The formation energy is relative to double hcp La, fcc Pt and diamond Si."], "caution": "Some of these results are doubtful; see the notes after them.", "structure": {"cell": {"a": 9.865, "b": 5.707, "c": 6.207, "beta": 104.54}, "sites": [["La", "4i", 0.3607, 0, 0.1573], ["Pt", "4i", 0.1183, 0, 0.6997], ["Pt", "8j", 0.1365, 0.2518, 0.3065], ["Si", "2a", 0, 0, 0]], "relaxed_in": "r²SCAN", "before_relaxation": {"source": "a calculated one from the Alexandria database", "space_group": "C2/m", "cell": {"a": 9.921, "b": 5.753, "c": 6.211, "beta": 104.47}, "sites": [["La", "4i", 0.3603, 0, 0.1584], ["Pt", "4i", 0.1192, 0, 0.6997], ["Pt", "8j", 0.1357, 0.2533, 0.306], ["Si", "2a", 0, 0, 0]]}}, "values": {"formation_energy_eV_per_atom": -1.079, "energy_above_hull_meV_per_atom": 43, "cohesive_energy_eV_per_atom": 6.26, "band_gap_eV": 0.0, "states_at_fermi_level_per_eV_per_atom": 0.38, "unenhanced_sommerfeld_coefficient_mJ_per_K2_per_mol_of_atoms": 0.88, "density_g_per_cm3": 14.5, "volume_Å3_per_atom": 18.79, "magnetic_order": "none", "formation_energy_with_spin_orbit_eV_per_atom": -1.035, "band_gap_with_spin_orbit_eV": 0.0, "states_at_fermi_level_with_spin_orbit_per_eV_per_atom": 0.36, "dimensions_of_bonding": 3, "is_polar": false, "nearest_neighbours_Å": {"Pt–Si": 2.44, "La–Pt": 2.97}, "neighbours": {"La": "11 Pt (9 at 2.97 to 3.22 and 2 at 3.61 Å), 3 Si (2 at 3.41 and 1 at 3.45 Å) and 3 La (1 at 3.75 and 2 at 3.82 Å)", "Pt1": "1 Si at 2.44 Å, 7 Pt at 2.81 to 2.95 Å and 3 La (2 at 2.98 and 1 at 3.22 Å)", "Pt2": "1 Si at 2.49 Å, 6 Pt at 2.81 to 2.89 Å and 4 La (3 at 2.97 to 3.21 and 1 at 3.61 Å)", "Si": "6 Pt (2 at 2.44 and 4 at 2.49 Å) and 6 La (4 at 3.41 and 2 at 3.45 Å) [icosahedron]"}, "lowest_mixture_of_other_formulas": [{"formula": "LaPt3Si", "space_group": "P4mm", "share_of_atoms": 0.409, "formation_energy_eV_per_atom": -1.175, "structure_is_from": "the Materials Project"}, {"formula": "La2Pt8Si", "space_group": "Amm2", "share_of_atoms": 0.322, "formation_energy_eV_per_atom": -1.033, "structure_is_from": "OQMD"}, {"formula": "La7Pt16", "space_group": "I-42m", "share_of_atoms": 0.269, "formation_energy_eV_per_atom": -1.148, "structure_is_by_analogy": true}], "energy_above_that_mixture_meV_per_atom": 43}, "notes_on_the_results": {"notes": ["Another structure of this formula, one from OQMD in space group P-3m1, lies 1 meV per atom below the crystal, which counts as a tie, and has nearly the same volume.", "No lower state came from starting with parallel spins."]}, "run_times": {"relaxation_and_ground_state": ["The learned potential PET-MAD, first guess at the structure, which DFT may not use (9 atoms): 10 s on 4 vCPUs (Intel Xeon).", "Our DFT code, r²SCAN single point, 4 runs (9 atoms): from 7 s (180 k-points, light settings) to 12 s (180 k-points, spin-polarised, light settings) on 4 vCPUs (AMD EPYC), summing to 41 s.", "Our DFT code, r²SCAN single point (9 atoms, 540 k-points): 8 s on 16 vCPUs (AMD EPYC).", "Our DFT code, r²SCAN relaxation (9 atoms, 245 k-points, 6 steps): 12 s on 16 vCPUs (Intel Xeon).", "Our DFT code, r²SCAN single point with band energies (9 atoms, 294 k-points, bands at 375 k-points): 12 s on 16 vCPUs (AMD EPYC).", "Our DFT code, r²SCAN single point with density of states (9 atoms, 100 k-points, 800-point k-mesh for the density of states): 6 s on 16 vCPUs (AMD EPYC).", "Our DFT code, r²SCAN+SOC single point with density of states (9 atoms, 100 k-points, 800-point k-mesh for the density of states): 38 s on 16 vCPUs (AMD EPYC).", "Together these used 24 vCPU-minutes."]}}